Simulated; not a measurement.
{"material": "amorphous Si₀.₈B₀.₂O₁.₉ on 4H-SiC", "family": "amorphous insulators on GaN and silicon carbide", "design": {"channel": "4H-SiC", "host": "Si", "guest": "B", "share": 0.2, "nitrogen": 0}, "what": "one periodic stack of amorphous Si₀.₈B₀.₂O₁.₉ and 4H-SiC(0001), with two interfaces", "formula": "B8C120H24O88Si152", "method": "Quenched from the melt with the learned potential PET-MAD, and partly relaxed in r²SCAN with the channel's inner planes held. The barriers use this stack's line-up, HSE06 edges for the channel, and dielectric-dependent PBE0 edges for the vibrating glass. The channel is two mirrored halves, whose backs are capped with hydrogen and face each other across a gap.", "check_against_measurements": {"summary": "Barriers for holes were compared with 18 photoemission values from three groups, mostly of simple oxides on GaN. A change of insulator within one group's values was 0.63 eV off, against 1.03 eV for predicting no change, but among the metal oxides alone it was hardly better than predicting no change. Barriers for electrons failed the same check (1.6 eV off, no better than no change), and oxynitrides, the interface's own dipole and the other properties are unchecked.", "properties": {"barrier for holes": {"bar": "missed, with an error in a change of 0.63 eV, where 0.5 was allowed and predicting no change gives 1.03", "least_change_taken_as_resolved": "0.65 eV"}}, "failed": {"barrier for electrons": "an error in a change of 1.63 eV, against a bar of 0.50 and 1.60 for predicting no change"}}, "known_limit": "Against 12 measured cases on GaN and SiC, ten of this method's conduction edges were within about 0.8 eV, as often high as low. MgO's was about 3 eV too low, and that of an oxide of Al and Ti 1.5 eV too high. So a change in the barrier for electrons between insulators was no better than predicting none.", "caveats": ["By our own rule, a cell is partly crystallised if its cations' strongest Bragg peak is over half a perfect crystal's. Glassy ones have 0.15 to 0.4 of it, and some lie between.", "The hybrid's gaps of these glasses can miss those of real films by about 2 eV either way. Silica's is 9.9 eV against a measured 8.9 (Afanas'ev and Stesmans, 2000), and MgO's barriers on GaN are 2.3 eV for holes and 0.1 for electrons, against a measured 1.2 and 2.8 (Supardan and colleagues, 2019)."], "against_photoemission": "This very pair wasn't compared. In the check's SiO₂ on 4H-SiC, the insulator's conduction edge over the channel's valence edge is 0.13 eV above one group's measured value, and the barrier for holes is 0.88 eV above one group's measured value. This design may miss by another amount.", "quench_ps": 13.8, "partly_crystallised": false, "strongest_bragg_peak_of_the_cations": 0.184, "barriers_ev": {"electrons": 3.185, "holes": 3.796}, "r2scan_gap_at_one_k_point_ev": 3.139, "largest_force_left_ev_angstrom": 0.096, "structure_from_learned_potential": {"lattice_angstrom": [[9.228, 5.328, 0.0], [-9.228, 5.328, 0.0], [0.0, 0.0, 46.463]], "sites_fractional": [["Si", 0.0077, 0.5165, 0.592], ["Si", 0.1673, 0.8401, 0.585], ["Si", 0.9981, 0.9967, 0.5895], ["Si", 0.159, 0.3333, 0.5889], ["Si", 0.3341, 0.6671, 0.5874], ["Si", 0.3267, 0.1683, 0.5917], ["Si", 0.4968, 0.5015, 0.5881], ["Si", 0.6614, 0.8328, 0.5894], ["Si", 0.4902, 0.9958, 0.591], ["Si", 0.6639, 0.34, 0.5946], ["Si", 0.8292, 0.6735, 0.5895], ["Si", 0.8368, 0.1734, 0.5906], ["C", 0.1697, 0.6716, 0.575], ["C", 0.3344, 0.0086, 0.5754], ["C", 0.1622, 0.1669, 0.5766], ["C", 0.3283, 0.497, 0.5751], ["C", 0.4987, 0.8365, 0.5754], ["C", 0.4979, 0.3335, 0.578], ["C", 0.6633, 0.6685, 0.5749], ["C", 0.8312, 0.0016, 0.5775], ["C", 0.6635, 0.169, 0.5803], ["C", 0.8325, 0.504, 0.5793], ["C", 0.996, 0.8335, 0.5742], ["C", 0.9977, 0.3427, 0.5764], ["Si", 0.1668, 0.6664, 0.5349], ["Si", 0.3343, 0.0025, 0.5352], ["Si", 0.1661, 0.1664, 0.5358], ["Si", 0.3322, 0.499, 0.535], ["Si", 0.5, 0.8343, 0.5352], ["Si", 0.4998, 0.3328, 0.5364], ["Si", 0.6663, 0.6671, 0.5351], ["Si", 0.8328, 0.0002, 0.5361], ["Si", 0.6659, 0.1676, 0.5371], ["Si", 0.8329, 0.5, 0.5369], ["Si", 0.9986, 0.8332, 0.5346], ["Si", 0.9995, 0.3357, 0.5358], ["C", 0.1667, 0.5, 0.5222], ["C", 0.3333, 0.8333, 0.5222], ["C", 0.1667, 1.0, 0.5222], ["C", 0.3333, 0.3333, 0.5222], ["C", 0.5, 0.6667, 0.5222], ["C", 0.5, 0.1667, 0.5222], ["C", 0.6667, 0.5, 0.5222], ["C", 0.8333, 0.8333, 0.5222], ["C", 0.6667, 1.0, 0.5222], ["C", 0.8333, 0.3333, 0.5222], ["C", 0.0, 0.6667, 0.5222], ["C", 0.0, 0.1667, 0.5222], ["Si", 0.1667, 0.5, 0.4814], ["Si", 0.3333, 0.8333, 0.4814], ["Si", 0.1667, 1.0, 0.4814], ["Si", 0.3333, 0.3333, 0.4814], ["Si", 0.5, 0.6667, 0.4814], ["Si", 0.5, 0.1667, 0.4814], ["Si", 0.6667, 0.5, 0.4814], ["Si", 0.8333, 0.8333, 0.4814], ["Si", 0.6667, 1.0, 0.4814], ["Si", 0.8333, 0.3333, 0.4814], ["Si", 0.0, 0.6667, 0.4814], ["Si", 0.0, 0.1667, 0.4814], ["C", 0.1667, 0.6667, 0.4678], ["C", 0.3333, 0.0, 0.4678], ["C", 0.1667, 0.1667, 0.4678], ["C", 0.3333, 0.5, 0.4678], ["C", 0.5, 0.8333, 0.4678], ["C", 0.5, 0.3333, 0.4678], ["C", 0.6667, 0.6667, 0.4678], ["C", 0.8333, 0.0, 0.4678], ["C", 0.6667, 0.1667, 0.4678], ["C", 0.8333, 0.5, 0.4678], ["C", 0.0, 0.8333, 0.4678], ["C", 0.0, 0.3333, 0.4678], ["Si", 0.1667, 0.6667, 0.4272], ["Si", 0.3333, 0.0, 0.4272], ["Si", 0.1667, 0.1667, 0.4272], ["Si", 0.3333, 0.5, 0.4272], ["Si", 0.5, 0.8333, 0.4272], ["Si", 0.5, 0.3333, 0.4272], ["Si", 0.6667, 0.6667, 0.4272], ["Si", 0.8333, 0.0, 0.4272], ["Si", 0.6667, 0.1667, 0.4272], ["Si", 0.8333, 0.5, 0.4272], ["Si", 0.0, 0.8333, 0.4272], ["Si", 0.0, 0.3333, 0.4272], ["C", 1.0, 0.5, 0.4138], ["C", 0.1667, 0.8333, 0.4138], ["C", 0.0, 0.0, 0.4138], ["C", 0.1667, 0.3333, 0.4138], ["C", 0.3333, 0.6667, 0.4138], ["C", 0.3333, 0.1667, 0.4138], ["C", 0.5, 0.5, 0.4138], ["C", 0.6667, 0.8333, 0.4138], ["C", 0.5, 1.0, 0.4138], ["C", 0.6667, 0.3333, 0.4138], ["C", 0.8333, 0.6667, 0.4138], ["C", 0.8333, 0.1667, 0.4138], ["Si", 1.0, 0.5, 0.373], ["Si", 0.1667, 0.8333, 0.373], ["Si", 0.0, 0.0, 0.373], ["Si", 0.1667, 0.3333, 0.373], ["Si", 0.3333, 0.6667, 0.373], ["Si", 0.3333, 0.1667, 0.373], ["Si", 0.5, 0.5, 0.373], ["Si", 0.6667, 0.8333, 0.373], ["Si", 0.5, 1.0, 0.373], ["Si", 0.6667, 0.3333, 0.373], ["Si", 0.8333, 0.6667, 0.373], ["Si", 0.8333, 0.1667, 0.373], ["C", 0.1667, 0.6667, 0.3595], ["C", 0.3333, 0.0, 0.3595], ["C", 0.1667, 0.1667, 0.3595], ["C", 0.3333, 0.5, 0.3595], ["C", 0.5, 0.8333, 0.3595], ["C", 0.5, 0.3333, 0.3595], ["C", 0.6667, 0.6667, 0.3595], ["C", 0.8333, 0.0, 0.3595], ["C", 0.6667, 0.1667, 0.3595], ["C", 0.8333, 0.5, 0.3595], ["C", 0.0, 0.8333, 0.3595], ["C", 0.0, 0.3333, 0.3595], ["H", 0.1667, 0.6667, 0.3364], ["H", 0.3333, 0.0, 0.3364], ["H", 0.1667, 0.1667, 0.3364], ["H", 0.3333, 0.5, 0.3364], ["H", 0.5, 0.8333, 0.3364], ["H", 0.5, 0.3333, 0.3364], ["H", 0.6667, 0.6667, 0.3364], ["H", 0.8333, 0.0, 0.3364], ["H", 0.6667, 0.1667, 0.3364], ["H", 0.8333, 0.5, 0.3364], ["H", 0.0, 0.8333, 0.3364], ["H", 0.0, 0.3333, 0.3364], ["Si", 0.9973, 0.4995, 0.0001], ["Si", 0.1703, 0.8362, 0.9967], ["Si", 0.0103, 0.0089, 0.0], ["Si", 0.1728, 0.3388, 0.0011], ["Si", 0.3452, 0.6802, 0.9972], ["Si", 0.3369, 0.1714, 0.0019], ["Si", 0.5018, 0.4992, 0.9981], ["Si", 0.6692, 0.8414, 0.0005], ["Si", 0.5054, 0.008, 0.0016], ["Si", 0.6692, 0.3435, 0.0003], ["Si", 0.8356, 0.6828, 0.0002], ["Si", 0.847, 0.1729, 0.0011], ["C", 0.1706, 0.6697, 0.0105], ["C", 0.3345, 0.002, 0.013], ["C", 0.1713, 0.1728, 0.0154], ["C", 0.3398, 0.5091, 0.0114], ["C", 0.5039, 0.8404, 0.0147], ["C", 0.5023, 0.3373, 0.0145], ["C", 0.664, 0.6699, 0.0131], ["C", 0.8397, 0.0028, 0.0134], ["C", 0.6758, 0.1762, 0.0125], ["C", 0.8359, 0.5109, 0.0131], ["C", 0.0082, 0.8407, 0.0129], ["C", 0.0072, 0.3405, 0.0149], ["Si", 0.1678, 0.6675, 0.053], ["Si", 0.3325, 0.9994, 0.054], ["Si", 0.167, 0.1674, 0.055], ["Si", 0.335, 0.5023, 0.0534], ["Si", 0.5001, 0.8337, 0.0545], ["Si", 0.5003, 0.3343, 0.0546], ["Si", 0.6655, 0.6666, 0.0539], ["Si", 0.8345, 0.0002, 0.0542], ["Si", 0.6684, 0.1685, 0.0539], ["Si", 0.8337, 0.5023, 0.054], ["Si", 0.0022, 0.8347, 0.0538], ["Si", 0.0014, 0.3346, 0.0548], ["C", 0.1667, 0.5, 0.0676], ["C", 0.3333, 0.8333, 0.0676], ["C", 0.1667, 1.0, 0.0676], ["C", 0.3333, 0.3333, 0.0676], ["C", 0.5, 0.6667, 0.0676], ["C", 0.5, 0.1667, 0.0676], ["C", 0.6667, 0.5, 0.0676], ["C", 0.8333, 0.8333, 0.0676], ["C", 0.6667, 1.0, 0.0676], ["C", 0.8333, 0.3333, 0.0676], ["C", 0.0, 0.6667, 0.0676], ["C", 0.0, 0.1667, 0.0676], ["Si", 0.1667, 0.5, 0.1084], ["Si", 0.3333, 0.8333, 0.1084], ["Si", 0.1667, 1.0, 0.1084], ["Si", 0.3333, 0.3333, 0.1084], ["Si", 0.5, 0.6667, 0.1084], ["Si", 0.5, 0.1667, 0.1084], ["Si", 0.6667, 0.5, 0.1084], ["Si", 0.8333, 0.8333, 0.1084], ["Si", 0.6667, 1.0, 0.1084], ["Si", 0.8333, 0.3333, 0.1084], ["Si", 0.0, 0.6667, 0.1084], ["Si", 0.0, 0.1667, 0.1084], ["C", 0.1667, 0.6667, 0.122], ["C", 0.3333, 0.0, 0.122], ["C", 0.1667, 0.1667, 0.122], ["C", 0.3333, 0.5, 0.122], ["C", 0.5, 0.8333, 0.122], ["C", 0.5, 0.3333, 0.122], ["C", 0.6667, 0.6667, 0.122], ["C", 0.8333, 0.0, 0.122], ["C", 0.6667, 0.1667, 0.122], ["C", 0.8333, 0.5, 0.122], ["C", 0.0, 0.8333, 0.122], ["C", 0.0, 0.3333, 0.122], ["Si", 0.1667, 0.6667, 0.1626], ["Si", 0.3333, 0.0, 0.1626], ["Si", 0.1667, 0.1667, 0.1626], ["Si", 0.3333, 0.5, 0.1626], ["Si", 0.5, 0.8333, 0.1626], ["Si", 0.5, 0.3333, 0.1626], ["Si", 0.6667, 0.6667, 0.1626], ["Si", 0.8333, 0.0, 0.1626], ["Si", 0.6667, 0.1667, 0.1626], ["Si", 0.8333, 0.5, 0.1626], ["Si", 0.0, 0.8333, 0.1626], ["Si", 0.0, 0.3333, 0.1626], ["C", 1.0, 0.5, 0.176], ["C", 0.1667, 0.8333, 0.176], ["C", 0.0, 0.0, 0.176], ["C", 0.1667, 0.3333, 0.176], ["C", 0.3333, 0.6667, 0.176], ["C", 0.3333, 0.1667, 0.176], ["C", 0.5, 0.5, 0.176], ["C", 0.6667, 0.8333, 0.176], ["C", 0.5, 1.0, 0.176], ["C", 0.6667, 0.3333, 0.176], ["C", 0.8333, 0.6667, 0.176], ["C", 0.8333, 0.1667, 0.176], ["Si", 1.0, 0.5, 0.2168], ["Si", 0.1667, 0.8333, 0.2168], ["Si", 0.0, 0.0, 0.2168], ["Si", 0.1667, 0.3333, 0.2168], ["Si", 0.3333, 0.6667, 0.2168], ["Si", 0.3333, 0.1667, 0.2168], ["Si", 0.5, 0.5, 0.2168], ["Si", 0.6667, 0.8333, 0.2168], ["Si", 0.5, 1.0, 0.2168], ["Si", 0.6667, 0.3333, 0.2168], ["Si", 0.8333, 0.6667, 0.2168], ["Si", 0.8333, 0.1667, 0.2168], ["C", 0.1667, 0.6667, 0.2303], ["C", 0.3333, 0.0, 0.2303], ["C", 0.1667, 0.1667, 0.2303], ["C", 0.3333, 0.5, 0.2303], ["C", 0.5, 0.8333, 0.2303], ["C", 0.5, 0.3333, 0.2303], ["C", 0.6667, 0.6667, 0.2303], ["C", 0.8333, 0.0, 0.2303], ["C", 0.6667, 0.1667, 0.2303], ["C", 0.8333, 0.5, 0.2303], ["C", 0.0, 0.8333, 0.2303], ["C", 0.0, 0.3333, 0.2303], ["H", 0.1667, 0.6667, 0.2534], ["H", 0.3333, 0.0, 0.2534], ["H", 0.1667, 0.1667, 0.2534], ["H", 0.3333, 0.5, 0.2534], ["H", 0.5, 0.8333, 0.2534], ["H", 0.5, 0.3333, 0.2534], ["H", 0.6667, 0.6667, 0.2534], ["H", 0.8333, 0.0, 0.2534], ["H", 0.6667, 0.1667, 0.2534], ["H", 0.8333, 0.5, 0.2534], ["H", 0.0, 0.8333, 0.2534], ["H", 0.0, 0.3333, 0.2534], ["O", 0.8873, 0.8862, 0.7998], ["O", 0.7525, 0.8155, 0.9128], ["O", 0.0333, 0.388, 0.9206], ["Si", 0.5949, 0.4244, 0.9418], ["O", 0.1817, 0.0902, 0.7647], ["O", 0.4887, 0.2638, 0.8279], ["O", 0.5925, 0.481, 0.6795], ["O", 0.9975, 0.9739, 0.6244], ["O", 0.4566, 0.8717, 0.7593], ["O", 0.8189, 0.7134, 0.8664], ["O", 0.0256, 0.2233, 0.8565], ["O", 0.182, 0.3227, 0.966], ["Si", 0.9256, 0.077, 0.875], ["O", 0.1751, 0.0555, 0.6792], ["O", 0.5515, 0.6656, 0.8713], ["O", 0.2801, 0.7912, 0.6604], ["O", 0.7564, 0.111, 0.6961], ["O", 0.8313, 0.7335, 0.9673], ["Si", 0.0194, 0.9845, 0.697], ["O", 0.7062, 0.4376, 0.8587], ["O", 0.8879, 0.8958, 0.6733], ["Si", 0.5762, 0.823, 0.7528], ["O", 0.8229, 0.6972, 0.6243], ["O", 0.8428, 0.2759, 0.8323], ["O", 0.6729, 0.3157, 0.7865], ["O", 0.2733, 0.9204, 0.7445], ["O", 0.1192, 0.858, 0.7941], ["Si", 0.6915, 0.3557, 0.8892], ["Si", 0.8589, 0.4377, 0.7123], ["Si", 0.2036, 0.2303, 0.782], ["O", 0.3473, 0.3736, 0.7701], ["O", 0.5047, 0.0001, 0.9666], ["O", 0.2996, 0.1603, 0.868], ["O", 0.0441, 0.5653, 0.6271], ["Si", 0.242, 0.9829, 0.7737], ["Si", 0.1333, 0.81, 0.9263], ["O", 0.0552, 0.4819, 0.8667], ["B", 0.9508, 0.7274, 0.7314], ["O", 0.4651, 0.6283, 0.6703], ["O", 0.8733, 0.6391, 0.8153], ["B", 0.5123, 0.5583, 0.8508], ["O", 0.3988, 0.0758, 0.7884], ["O", 0.03, 0.0145, 0.8842], ["Si", 0.9297, 0.8305, 0.6458], ["O", 0.4723, 0.2063, 0.6705], ["Si", 0.8173, 0.7349, 0.9326], ["O", 0.8941, 0.1883, 0.9673], ["O", 0.2331, 0.9612, 0.9087], ["Si", 0.1959, 0.0799, 0.8947], ["O", 0.8499, 0.1154, 0.9012], ["Si", 0.5991, 0.9704, 0.6996], ["O", 0.9228, 0.4004, 0.7735], ["O", 0.1336, 0.3214, 0.6238], ["Si", 0.3125, 0.1844, 0.6618], ["Si", 0.3592, 0.5081, 0.7517], ["O", 0.0107, 0.2634, 0.6672], ["Si", 0.012, 0.3568, 0.8425], ["O", 0.7685, 0.3849, 0.6822], ["Si", 0.1265, 0.7268, 0.6435], ["O", 0.6139, 0.0918, 0.8167], ["O", 0.0633, 0.2481, 0.7755], ["Si", 0.6982, 0.1091, 0.9086], ["O", 0.6602, 0.8621, 0.9655], ["O", 0.3266, 0.1765, 0.9667], ["O", 0.3826, 0.72, 0.9618], ["B", 0.8091, 0.9539, 0.794], ["O", 0.6599, 0.3592, 0.63], ["O", 0.6128, 0.8492, 0.7185], ["Si", 0.9124, 0.3182, 0.946], ["Si", 0.1875, 0.1827, 0.9532], ["O", 0.9965, 0.113, 0.711], ["B", 0.7815, 0.3633, 0.7668], ["O", 0.6101, 0.5796, 0.8292], ["O", 0.3875, 0.4282, 0.8525], ["O", 0.7458, 0.3723, 0.739], ["O", 0.2267, 0.2144, 0.816], ["O", 0.1704, 0.8287, 0.9611], ["Si", 0.5442, 0.1881, 0.8052], ["O", 0.4551, 0.9661, 0.6253], ["O", 0.8697, 0.1897, 0.6253], ["Si", 0.9301, 0.2104, 0.6977], ["O", 0.5726, 0.9443, 0.9186], ["Si", 0.4405, 0.4803, 0.6859], ["O", 0.5327, 0.917, 0.6681], ["O", 0.3159, 0.3331, 0.6709], ["O", 0.7471, 0.2292, 0.934], ["O", 0.7806, 0.9364, 0.8617], ["O", 0.8235, 0.0646, 0.8112], ["Si", 0.625, 0.3588, 0.6651], ["B", 0.7589, 0.1416, 0.8199], ["Si", 0.4912, 0.658, 0.6366], ["O", 0.9752, 0.7855, 0.9212], ["O", 0.6596, 0.361, 0.9658], ["O", 0.1671, 0.8487, 0.6192], ["O", 0.7232, 0.9159, 0.7703], ["B", 0.4057, 0.9328, 0.7399], ["O", 0.6345, 0.8054, 0.6246], ["B", 0.4188, 0.8913, 0.6511], ["O", 0.9614, 0.4632, 0.9659], ["Si", 0.527, 0.8757, 0.951], ["O", 0.7065, 0.5702, 0.9257], ["O", 0.4964, 0.5192, 0.6229], ["Si", 0.7228, 0.7826, 0.8782], ["Si", 0.3502, 0.268, 0.8407], ["O", 0.4856, 0.0053, 0.7164], ["O", 0.9453, 0.6142, 0.7157], ["O", 0.3093, 0.1647, 0.6267], ["Si", 0.7583, 0.5894, 0.8417], ["O", 0.2118, 0.5157, 0.7597], ["O", 0.5582, 0.3267, 0.9122], ["Si", 0.9426, 0.7725, 0.7919], ["O", 0.2125, 0.1966, 0.9194], ["O", 0.5024, 0.655, 0.7616], ["B", 0.004, 0.2577, 0.6386], ["O", 0.961, 0.3617, 0.7132], ["O", 0.1332, 0.6712, 0.9113], ["Si", 0.0235, 0.5067, 0.8997], ["O", 0.9024, 0.7028, 0.7596], ["O", 0.5015, 0.4772, 0.9626], ["O", 0.3859, 0.4854, 0.7181], ["O", 0.8547, 0.463, 0.9021], ["O", 0.013, 0.7536, 0.6617], ["O", 0.1107, 0.4396, 0.8145], ["O", 0.0021, 0.8641, 0.7203], ["Si", 0.0739, 0.4053, 0.7801], ["O", 0.3517, 0.6603, 0.6223], ["O", 0.6555, 0.1878, 0.8833], ["O", 0.0426, 0.035, 0.9649]]}, "structure_after_r2scan": {"lattice_angstrom": [[9.228, 5.328, 0.0], [-9.228, 5.328, 0.0], [0.0, 0.0, 46.463]], "sites_fractional": [["Si", 0.0065, 0.5106, 0.5917], ["Si", 0.1658, 0.8348, 0.5853], ["Si", 0.997, 0.9919, 0.5898], ["Si", 0.1579, 0.3287, 0.5892], ["Si", 0.334, 0.6629, 0.5878], ["Si", 0.3256, 0.1627, 0.5915], ["Si", 0.4961, 0.4965, 0.588], ["Si", 0.6605, 0.8274, 0.5897], ["Si", 0.4896, 0.9907, 0.5914], ["Si", 0.6625, 0.3339, 0.5942], ["Si", 0.8282, 0.6681, 0.5892], ["Si", 0.835, 0.1689, 0.5906], ["C", 0.1693, 0.6675, 0.5751], ["C", 0.3333, 0.0032, 0.5757], ["C", 0.1615, 0.1629, 0.5768], ["C", 0.3274, 0.4931, 0.5754], ["C", 0.4985, 0.8326, 0.5757], ["C", 0.4968, 0.329, 0.578], ["C", 0.6627, 0.6641, 0.575], ["C", 0.8303, 0.9976, 0.5779], ["C", 0.6621, 0.1645, 0.5803], ["C", 0.8314, 0.4993, 0.5792], ["C", 0.9956, 0.8297, 0.5743], ["C", 0.9969, 0.3382, 0.5764], ["Si", 0.167, 0.6659, 0.535], ["Si", 0.3342, 0.0015, 0.5355], ["Si", 0.1658, 0.1656, 0.536], ["Si", 0.3317, 0.4982, 0.5352], ["Si", 0.5, 0.8336, 0.5354], ["Si", 0.4995, 0.3319, 0.5364], ["Si", 0.6662, 0.6664, 0.5351], ["Si", 0.8326, 0.9991, 0.5363], ["Si", 0.6655, 0.1663, 0.5371], ["Si", 0.8328, 0.4991, 0.5368], ["Si", 0.9986, 0.8327, 0.5347], ["Si", 0.9994, 0.335, 0.5359], ["C", 0.1667, 0.5, 0.5222], ["C", 0.3333, 0.8333, 0.5222], ["C", 0.1667, 1.0, 0.5222], ["C", 0.3333, 0.3333, 0.5222], ["C", 0.5, 0.6667, 0.5222], ["C", 0.5, 0.1667, 0.5222], ["C", 0.6667, 0.5, 0.5222], ["C", 0.8333, 0.8333, 0.5222], ["C", 0.6667, 1.0, 0.5222], ["C", 0.8333, 0.3333, 0.5222], ["C", 0.0, 0.6667, 0.5222], ["C", 0.0, 0.1667, 0.5222], ["Si", 0.1667, 0.5, 0.4814], ["Si", 0.3333, 0.8333, 0.4814], ["Si", 0.1667, 1.0, 0.4814], ["Si", 0.3333, 0.3333, 0.4814], ["Si", 0.5, 0.6667, 0.4814], ["Si", 0.5, 0.1667, 0.4814], ["Si", 0.6667, 0.5, 0.4814], ["Si", 0.8333, 0.8333, 0.4814], ["Si", 0.6667, 1.0, 0.4814], ["Si", 0.8333, 0.3333, 0.4814], ["Si", 0.0, 0.6667, 0.4814], ["Si", 0.0, 0.1667, 0.4814], ["C", 0.1667, 0.6667, 0.4678], ["C", 0.3333, 0.0, 0.4678], ["C", 0.1667, 0.1667, 0.4678], ["C", 0.3333, 0.5, 0.4678], ["C", 0.5, 0.8333, 0.4678], ["C", 0.5, 0.3333, 0.4678], ["C", 0.6667, 0.6667, 0.4678], ["C", 0.8333, 0.0, 0.4678], ["C", 0.6667, 0.1667, 0.4678], ["C", 0.8333, 0.5, 0.4678], ["C", 0.0, 0.8333, 0.4678], ["C", 0.0, 0.3333, 0.4678], ["Si", 0.1667, 0.6667, 0.4272], ["Si", 0.3333, 0.0, 0.4272], ["Si", 0.1667, 0.1667, 0.4272], ["Si", 0.3333, 0.5, 0.4272], ["Si", 0.5, 0.8333, 0.4272], ["Si", 0.5, 0.3333, 0.4272], ["Si", 0.6667, 0.6667, 0.4272], ["Si", 0.8333, 0.0, 0.4272], ["Si", 0.6667, 0.1667, 0.4272], ["Si", 0.8333, 0.5, 0.4272], ["Si", 0.0, 0.8333, 0.4272], ["Si", 0.0, 0.3333, 0.4272], ["C", 1.0, 0.5, 0.4138], ["C", 0.1667, 0.8333, 0.4138], ["C", 0.0, 0.0, 0.4138], ["C", 0.1667, 0.3333, 0.4138], ["C", 0.3333, 0.6667, 0.4138], ["C", 0.3333, 0.1667, 0.4138], ["C", 0.5, 0.5, 0.4138], ["C", 0.6667, 0.8333, 0.4138], ["C", 0.5, 1.0, 0.4138], ["C", 0.6667, 0.3333, 0.4138], ["C", 0.8333, 0.6667, 0.4138], ["C", 0.8333, 0.1667, 0.4138], ["Si", 1.0, 0.5, 0.373], ["Si", 0.1667, 0.8333, 0.373], ["Si", 0.0, 0.0, 0.373], ["Si", 0.1667, 0.3333, 0.373], ["Si", 0.3333, 0.6667, 0.373], ["Si", 0.3333, 0.1667, 0.373], ["Si", 0.5, 0.5, 0.373], ["Si", 0.6667, 0.8333, 0.373], ["Si", 0.5, 1.0, 0.373], ["Si", 0.6667, 0.3333, 0.373], ["Si", 0.8333, 0.6667, 0.373], ["Si", 0.8333, 0.1667, 0.373], ["C", 0.1667, 0.6667, 0.3595], ["C", 0.3333, 0.0, 0.3595], ["C", 0.1667, 0.1667, 0.3595], ["C", 0.3333, 0.5, 0.3595], ["C", 0.5, 0.8333, 0.3595], ["C", 0.5, 0.3333, 0.3595], ["C", 0.6667, 0.6667, 0.3595], ["C", 0.8333, 0.0, 0.3595], ["C", 0.6667, 0.1667, 0.3595], ["C", 0.8333, 0.5, 0.3595], ["C", 0.0, 0.8333, 0.3595], ["C", 0.0, 0.3333, 0.3595], ["H", 0.1667, 0.6667, 0.3364], ["H", 0.3333, 0.0, 0.3364], ["H", 0.1667, 0.1667, 0.3364], ["H", 0.3333, 0.5, 0.3364], ["H", 0.5, 0.8333, 0.3364], ["H", 0.5, 0.3333, 0.3364], ["H", 0.6667, 0.6667, 0.3364], ["H", 0.8333, 0.0, 0.3364], ["H", 0.6667, 0.1667, 0.3364], ["H", 0.8333, 0.5, 0.3364], ["H", 0.0, 0.8333, 0.3364], ["H", 0.0, 0.3333, 0.3364], ["Si", 0.9936, 0.4922, 0.9997], ["Si", 0.1661, 0.8283, 0.9968], ["Si", 0.0067, 0.0024, 0.0001], ["Si", 0.1701, 0.3323, 0.0006], ["Si", 0.3413, 0.6728, 0.9977], ["Si", 0.3343, 0.1655, 0.0018], ["Si", 0.5002, 0.4929, 0.9982], ["Si", 0.6664, 0.835, 0.0008], ["Si", 0.5026, 0.0017, 0.0014], ["Si", 0.6662, 0.3357, 0.0007], ["Si", 0.8328, 0.6754, 0.0001], ["Si", 0.8432, 0.1664, 0.0015], ["C", 0.167, 0.6629, 0.0106], ["C", 0.3319, 0.9964, 0.0127], ["C", 0.1689, 0.1674, 0.0152], ["C", 0.3375, 0.5029, 0.0112], ["C", 0.5011, 0.8347, 0.0148], ["C", 0.5, 0.3314, 0.0146], ["C", 0.6623, 0.6647, 0.0131], ["C", 0.8367, 0.9971, 0.0137], ["C", 0.6727, 0.1699, 0.0128], ["C", 0.8336, 0.5051, 0.0128], ["C", 0.005, 0.8347, 0.0128], ["C", 0.0051, 0.3351, 0.0148], ["Si", 0.1668, 0.6658, 0.053], ["Si", 0.332, 0.9984, 0.0539], ["Si", 0.1666, 0.1665, 0.0548], ["Si", 0.3345, 0.501, 0.0533], ["Si", 0.4997, 0.8328, 0.0546], ["Si", 0.4998, 0.3333, 0.0545], ["Si", 0.6649, 0.6655, 0.0539], ["Si", 0.834, 0.9991, 0.0543], ["Si", 0.6678, 0.1673, 0.054], ["Si", 0.8333, 0.5013, 0.0539], ["Si", 0.0015, 0.8337, 0.0537], ["Si", 0.0014, 0.3339, 0.0546], ["C", 0.1667, 0.5, 0.0676], ["C", 0.3333, 0.8333, 0.0676], ["C", 0.1667, 1.0, 0.0676], ["C", 0.3333, 0.3333, 0.0676], ["C", 0.5, 0.6667, 0.0676], ["C", 0.5, 0.1667, 0.0676], ["C", 0.6667, 0.5, 0.0676], ["C", 0.8333, 0.8333, 0.0676], ["C", 0.6667, 1.0, 0.0676], ["C", 0.8333, 0.3333, 0.0676], ["C", 0.0, 0.6667, 0.0676], ["C", 0.0, 0.1667, 0.0676], ["Si", 0.1667, 0.5, 0.1084], ["Si", 0.3333, 0.8333, 0.1084], ["Si", 0.1667, 1.0, 0.1084], ["Si", 0.3333, 0.3333, 0.1084], ["Si", 0.5, 0.6667, 0.1084], ["Si", 0.5, 0.1667, 0.1084], ["Si", 0.6667, 0.5, 0.1084], ["Si", 0.8333, 0.8333, 0.1084], ["Si", 0.6667, 1.0, 0.1084], ["Si", 0.8333, 0.3333, 0.1084], ["Si", 0.0, 0.6667, 0.1084], ["Si", 0.0, 0.1667, 0.1084], ["C", 0.1667, 0.6667, 0.122], ["C", 0.3333, 0.0, 0.122], ["C", 0.1667, 0.1667, 0.122], ["C", 0.3333, 0.5, 0.122], ["C", 0.5, 0.8333, 0.122], ["C", 0.5, 0.3333, 0.122], ["C", 0.6667, 0.6667, 0.122], ["C", 0.8333, 0.0, 0.122], ["C", 0.6667, 0.1667, 0.122], ["C", 0.8333, 0.5, 0.122], ["C", 0.0, 0.8333, 0.122], ["C", 0.0, 0.3333, 0.122], ["Si", 0.1667, 0.6667, 0.1626], ["Si", 0.3333, 0.0, 0.1626], ["Si", 0.1667, 0.1667, 0.1626], ["Si", 0.3333, 0.5, 0.1626], ["Si", 0.5, 0.8333, 0.1626], ["Si", 0.5, 0.3333, 0.1626], ["Si", 0.6667, 0.6667, 0.1626], ["Si", 0.8333, 0.0, 0.1626], ["Si", 0.6667, 0.1667, 0.1626], ["Si", 0.8333, 0.5, 0.1626], ["Si", 0.0, 0.8333, 0.1626], ["Si", 0.0, 0.3333, 0.1626], ["C", 1.0, 0.5, 0.176], ["C", 0.1667, 0.8333, 0.176], ["C", 0.0, 0.0, 0.176], ["C", 0.1667, 0.3333, 0.176], ["C", 0.3333, 0.6667, 0.176], ["C", 0.3333, 0.1667, 0.176], ["C", 0.5, 0.5, 0.176], ["C", 0.6667, 0.8333, 0.176], ["C", 0.5, 1.0, 0.176], ["C", 0.6667, 0.3333, 0.176], ["C", 0.8333, 0.6667, 0.176], ["C", 0.8333, 0.1667, 0.176], ["Si", 1.0, 0.5, 0.2168], ["Si", 0.1667, 0.8333, 0.2168], ["Si", 0.0, 0.0, 0.2168], ["Si", 0.1667, 0.3333, 0.2168], ["Si", 0.3333, 0.6667, 0.2168], ["Si", 0.3333, 0.1667, 0.2168], ["Si", 0.5, 0.5, 0.2168], ["Si", 0.6667, 0.8333, 0.2168], ["Si", 0.5, 1.0, 0.2168], ["Si", 0.6667, 0.3333, 0.2168], ["Si", 0.8333, 0.6667, 0.2168], ["Si", 0.8333, 0.1667, 0.2168], ["C", 0.1667, 0.6667, 0.2303], ["C", 0.3333, 0.0, 0.2303], ["C", 0.1667, 0.1667, 0.2303], ["C", 0.3333, 0.5, 0.2303], ["C", 0.5, 0.8333, 0.2303], ["C", 0.5, 0.3333, 0.2303], ["C", 0.6667, 0.6667, 0.2303], ["C", 0.8333, 0.0, 0.2303], ["C", 0.6667, 0.1667, 0.2303], ["C", 0.8333, 0.5, 0.2303], ["C", 0.0, 0.8333, 0.2303], ["C", 0.0, 0.3333, 0.2303], ["H", 0.1667, 0.6667, 0.2534], ["H", 0.3333, 0.0, 0.2534], ["H", 0.1667, 0.1667, 0.2534], ["H", 0.3333, 0.5, 0.2534], ["H", 0.5, 0.8333, 0.2534], ["H", 0.5, 0.3333, 0.2534], ["H", 0.6667, 0.6667, 0.2534], ["H", 0.8333, 0.0, 0.2534], ["H", 0.6667, 0.1667, 0.2534], ["H", 0.8333, 0.5, 0.2534], ["H", 0.0, 0.8333, 0.2534], ["H", 0.0, 0.3333, 0.2534], ["O", 0.8773, 0.8503, 0.7989], ["O", 0.7435, 0.7893, 0.9118], ["O", 0.0259, 0.3661, 0.9207], ["Si", 0.5871, 0.4046, 0.9422], ["O", 0.1779, 0.0534, 0.7647], ["O", 0.4827, 0.2254, 0.8277], ["O", 0.5893, 0.4603, 0.6795], ["O", 0.9948, 0.9653, 0.6248], ["O", 0.4435, 0.8272, 0.7586], ["O", 0.8119, 0.6881, 0.865], ["O", 0.021, 0.1942, 0.8574], ["O", 0.1787, 0.3127, 0.9655], ["Si", 0.9166, 0.0484, 0.8757], ["O", 0.1735, 0.036, 0.6793], ["O", 0.5439, 0.6343, 0.8703], ["O", 0.2785, 0.7821, 0.6605], ["O", 0.7523, 0.081, 0.698], ["O", 0.8258, 0.7177, 0.9667], ["Si", 0.0178, 0.9613, 0.6973], ["O", 0.6948, 0.4107, 0.8589], ["O", 0.8851, 0.8789, 0.6737], ["Si", 0.5688, 0.7862, 0.7525], ["O", 0.8227, 0.6884, 0.6241], ["O", 0.8351, 0.2401, 0.8329], ["O", 0.6642, 0.2695, 0.7855], ["O", 0.2637, 0.8805, 0.7445], ["O", 0.11, 0.8205, 0.794], ["Si", 0.6837, 0.3321, 0.8897], ["Si", 0.8541, 0.4092, 0.7117], ["Si", 0.2004, 0.1944, 0.7815], ["O", 0.3435, 0.3366, 0.7691], ["O", 0.5027, 0.99, 0.9665], ["O", 0.2898, 0.1283, 0.8678], ["O", 0.0441, 0.5556, 0.6269], ["Si", 0.2352, 0.9441, 0.7738], ["Si", 0.125, 0.7865, 0.9265], ["O", 0.0471, 0.4531, 0.8665], ["B", 0.9457, 0.6988, 0.7305], ["O", 0.4617, 0.6093, 0.6705], ["O", 0.864, 0.6042, 0.8145], ["B", 0.5057, 0.527, 0.8498], ["O", 0.3913, 0.0323, 0.7889], ["O", 0.02, 0.9854, 0.8852], ["Si", 0.9295, 0.8196, 0.6455], ["O", 0.4677, 0.1853, 0.6703], ["Si", 0.8099, 0.7121, 0.9321], ["O", 0.8885, 0.1765, 0.9677], ["O", 0.2252, 0.9381, 0.9093], ["Si", 0.1875, 0.0554, 0.8951], ["O", 0.8402, 0.0891, 0.9013], ["Si", 0.5942, 0.9402, 0.6999], ["O", 0.9156, 0.3572, 0.7733], ["O", 0.1295, 0.314, 0.6241], ["Si", 0.3089, 0.1656, 0.6616], ["Si", 0.3557, 0.4741, 0.7518], ["O", 0.0038, 0.2242, 0.667], ["Si", 0.0047, 0.3249, 0.843], ["O", 0.7599, 0.3562, 0.6821], ["Si", 0.1243, 0.7155, 0.6436], ["O", 0.6077, 0.0529, 0.8176], ["O", 0.06, 0.2116, 0.7754], ["Si", 0.691, 0.0877, 0.9087], ["O", 0.655, 0.8507, 0.9656], ["O", 0.3231, 0.1689, 0.9665], ["O", 0.3764, 0.7091, 0.9622], ["B", 0.8018, 0.9211, 0.7936], ["O", 0.6559, 0.3454, 0.6298], ["O", 0.6055, 0.8153, 0.7182], ["Si", 0.9053, 0.3036, 0.9461], ["Si", 0.1826, 0.1715, 0.9529], ["O", 0.9956, 0.0885, 0.7124], ["B", 0.7758, 0.3234, 0.7663], ["O", 0.6031, 0.5503, 0.828], ["O", 0.3838, 0.3946, 0.8517], ["O", 0.7444, 0.3423, 0.7389], ["O", 0.2227, 0.1792, 0.8155], ["O", 0.1604, 0.8114, 0.9612], ["Si", 0.5372, 0.1473, 0.8054], ["O", 0.4557, 0.959, 0.6259], ["O", 0.8658, 0.1862, 0.6254], ["Si", 0.9264, 0.1813, 0.6978], ["O", 0.5632, 0.9244, 0.9185], ["Si", 0.4376, 0.4605, 0.6854], ["O", 0.5303, 0.8952, 0.6678], ["O", 0.3125, 0.3143, 0.6705], ["O", 0.7413, 0.2108, 0.9335], ["O", 0.7722, 0.91, 0.8615], ["O", 0.8214, 0.0337, 0.8108], ["Si", 0.6202, 0.3379, 0.6646], ["B", 0.7537, 0.1064, 0.8202], ["Si", 0.4912, 0.6486, 0.637], ["O", 0.9658, 0.7569, 0.9204], ["O", 0.6538, 0.3431, 0.9659], ["O", 0.1627, 0.8381, 0.6196], ["O", 0.7128, 0.8855, 0.7704], ["B", 0.3964, 0.8937, 0.7399], ["O", 0.634, 0.796, 0.6249], ["B", 0.4179, 0.8787, 0.651], ["O", 0.9543, 0.4501, 0.9655], ["Si", 0.5206, 0.8622, 0.9514], ["O", 0.7006, 0.547, 0.9254], ["O", 0.4957, 0.5106, 0.623], ["Si", 0.7142, 0.7544, 0.8774], ["Si", 0.3457, 0.2338, 0.8403], ["O", 0.4795, 0.9719, 0.7171], ["O", 0.9398, 0.5856, 0.7147], ["O", 0.3065, 0.1519, 0.6265], ["Si", 0.7502, 0.5603, 0.8409], ["O", 0.2077, 0.4794, 0.7603], ["O", 0.5509, 0.3042, 0.9127], ["Si", 0.934, 0.7378, 0.7912], ["O", 0.2043, 0.1758, 0.9189], ["O", 0.5006, 0.6194, 0.762], ["B", 0.9993, 0.2425, 0.6386], ["O", 0.9585, 0.3362, 0.7118], ["O", 0.1273, 0.6482, 0.9114], ["Si", 0.0177, 0.4839, 0.8994], ["O", 0.8963, 0.6724, 0.7586], ["O", 0.5006, 0.466, 0.9627], ["O", 0.3821, 0.4596, 0.7179], ["O", 0.8491, 0.4417, 0.9014], ["O", 0.0102, 0.7405, 0.6619], ["O", 0.1028, 0.4024, 0.8146], ["O", 0.9991, 0.8364, 0.7197], ["Si", 0.0687, 0.3674, 0.7803], ["O", 0.3538, 0.655, 0.6228], ["O", 0.6478, 0.165, 0.8833], ["O", 0.0385, 0.025, 0.9649]]}, "definitions": "The barrier for holes is the channel's valence edge less the insulator's, and that for electrons is the insulator's conduction edge less the channel's. By our own rule, the glass's valence edge passes over one filled level for every 20 anions, which in oxides usually puts it 0.2 to 0.7 eV under the highest, and with nitrogen can put it further. Its conduction edge passes over up to as many empty levels that are spread over fewer than ten atoms.", "run_times": ["r²SCAN and HSE06 on the channel's crystal (8 atoms): 8 s on 16 vCPUs (Intel Xeon).", "melt, quench and vibrations of the glass with PET-MAD, 6 runs (116 atoms): 1,017 to 2,958 s each on 4 vCPUs (AMD EPYC, Intel Xeon).", "r²SCAN relaxation of the glass in the DFT code, 6 runs (116 atoms): 87 to 425 s each on 16 vCPUs (AMD EPYC, Intel Xeon).", "levels of the glass in the DFT code, once with HSE06 and twice with dielectric-dependent PBE0, 6 runs (116 atoms): 215 to 599 s each on 16 vCPUs (AMD EPYC, Intel Xeon).", "melt and quench of the insulator on the channel with PET-MAD, 10 runs (296 atoms): 900 to 2,930 s each on 16 vCPUs (AMD EPYC, Intel Xeon).", "r²SCAN relaxation of the stack in the DFT code, 10 runs (392 atoms): 201 to 431 s each on 16 vCPUs (Intel Xeon)."]}